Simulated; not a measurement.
{"formula": "Tl3Ba2USe6", "space_group": "C2/m", "property": "refractive index and optical absorption", "method": {"name": "r²SCAN+rVV10 by independent particles, moved to HSE06's gap, without excitons, local fields, phonons or spin–orbit coupling", "program": "dft", "known_error": "We have no test on magnets, and in our tests on 54 other crystals with direct gaps over 1.2 eV, it missed the refractive index measured below the gap by 3% on average."}, "notes": ["In a magnet one shift for all transitions is crude, and those within an ion's own shell, which colour many such crystals, are missing. With Tl and uranium, spin–orbit coupling could lower the edge by anything from almost nothing to about 1.2 eV, and no value from this spectrum is corrected for that. If p, d or f levels of Tl and uranium form a band edge, spin–orbit coupling mixes them, which can brighten a weak or forbidden transition, though not one that parity forbids. r²SCAN+rVV10 misplaces the f levels of uranium, so the transitions from or to them are unreliable.", "Spin–orbit coupling, which is left out, splits a partly filled f shell, and may change the gap and this spectrum markedly.", "The onsets share the error of HSE06's gap. We have no test on such magnets, and in our tests on four magnetic dioxides of actinides HSE06 missed the measured gap by 0.3 eV on average.", "The remaining notes are on the crystal's structure and ground state.", "A partly filled 5f shell has several states in r²SCAN, and a calculation can end in one that is up to 0.1 eV per atom above the lowest, with another gap and another ranking of the magnetic orders.", "The ground state's moments on uranium are the spins alone, without the orbital moments that spin–orbit coupling brings. The real moments on uranium, and their order, may be quite different, or they may vanish.", "r²SCAN puts the filled 5f levels of uranium too high and the empty ones too low, so the real gap may be much wider than r²SCAN's.", "With spin–orbit coupling a gap in r²SCAN+rVV10 is usually too narrow, so it needn't be nearer the real one than the gap without.", "r²SCAN+rVV10 can choose the wrong magnetic order, or give one to a crystal that really has none."], "caution": "Some of these results are doubtful; see the notes after them.", "structure": {"cell": {"a": 7.886, "b": 13.531, "c": 7.809, "beta": 109.12}, "sites": [["Tl", "2a", 0, 0, 0], ["Tl", "4g", 0, 0.3336, 0], ["Ba", "4h", 0, 0.1659, 0.5], ["U", "2d", 0, 0.5, 0.5], ["Se", "4i", 0.2877, 0, 0.7278], ["Se", "8j", 0.2157, 0.3566, 0.7152]], "relaxed_in": "r²SCAN+rVV10", "starting_structure": "a calculated one from the Alexandria database"}, "values": {"refractive_index_at_long_wavelengths": 2.63, "electronic_permittivity": 6.92, "refractive_index_at_589_nm": 3.14, "refractive_index_at_589_nm_by_polarisation": {"at 5° from a": 3.02, "along b": 3.05, "nearly perpendicular to the ab plane": 3.33}, "birefringence_at_long_wavelengths": 0.093, "birefringence_at_589_nm": 0.312, "abbe_number": null, "onset_of_direct_absorption_at_1_per_μm_eV": 2.08, "onset_above_band_gap_eV": 0.2, "onset_of_direct_absorption_at_10_per_μm_eV": 2.48, "direct_absorption_at_589_nm_per_μm": 1.7, "efficiency_of_an_ideal_solar_cell_0.5_μm_thick_by_direct_absorption_percent": 19.1}, "ground_state": {"method": "r²SCAN+rVV10", "program": "dft", "energy_above_hull_meV_per_atom": 0, "magnetic_order": "antiferromagnetic"}, "notes_on_the_results": {"notes": ["Every transition is moved up by 0.59 eV, which makes the least direct gap 1.91 eV, as in HSE06. The band gap in HSE06 is 1.88 eV, and without phonons nothing is absorbed between the two.", "The transition across r²SCAN+rVV10's least direct gap is forbidden or nearly so: its Kane energy 2|p|²/m is under 0.01 eV. The first transition at that point whose mean Kane energy is 1 eV or more lies 1.82 eV higher.", "The polarisations' onsets lie close together: their spread, from where one reaches 1 per μm to where all do, is 0.03 eV.", "Up to 9 eV, the mean ε₂, smoothed by 0.1 eV, has a peak of 14 at 4.7 eV.", "Light of 589 nm lies above the direct gap, so the index there is the real part of a complex one, which we haven't tested and which can change fast with the wavelength. The mean index rises by 0.1418 from 656 to 486 nm, for an Abbe number of 15.1, which doesn't count, since the crystal absorbs at or near those wavelengths.", "Sunlight (AM1.5G) offers 17.4 mA/cm² above the band gap of 1.88 eV, of which a film 500 nm thick on a mirror, with no reflection at its front, absorbs 13.2. With only the radiative loss of a perfect absorber with that gap, a film's efficiency would be 19.1%.", "The remaining notes are on the crystal's structure and ground state.", "The ground state's band edges weren't searched for again with spin–orbit coupling, so its gap with that may be too wide."]}, "run_times": {"this_property": ["HSE06 single point with band energies, 2 runs (24 atoms, 12 k-points, bands at 6 k-points, spin-polarised): 17 min each on 32 vCPUs (Intel Xeon).", "PBEsol+U single point, 2 runs (24 atoms, 4 k-points, spin-polarised): 42 to 64 s each on 4 vCPUs (Intel Xeon).", "PBEsol+U search for the lowest filling of the orbitals (24 atoms, 4 k-points, spin-polarised, light settings): 46 s on 4 vCPUs (Intel Xeon).", "r²SCAN+rVV10 single point with independent-particle optics, 2 runs (24 atoms, 54 k-points, spin-polarised): 6.1 min (1 k-point for the optics, 83 empty bands) and 53 min (179 empty bands, k·p interpolation between the k-points) on 16 vCPUs (Intel Xeon).", "Together these used 34 vCPU-hours."]}}